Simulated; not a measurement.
{"formula": "SiC", "crystal": "3C-SiC", "space_group": "F-43m", "property": "how much a point defect lowers the lattice thermal conductivity", "of": {"defect": "Li on Si's site", "site": "4a (0, 0, 0)", "charge": -1, "unpaired_electrons": 2, "guest's_distance_from_that_site_in_r²SCAN_Å": 0.07, "masses_amu": {"Li": 6.9, "Si": 28.1}, "1e20_per_cm3_as_percent_of_the_atoms": 0.1}, "series": ["Defects on Si's site in 3C-SiC, at a charge of −1, as scatterers of heat", "Li on Si's site in 3C-SiC, at each charge, as a scatterer of heat", "Li on Si's site in different crystals, at a charge of −1, as a scatterer of heat"], "method": {"programs": "VASP 6.6.1 for the forces, phono3py 4.13 for three-phonon scattering and the Boltzmann equation, FourPhonon 1.3 for four-phonon scattering, and our own scripts for the sum over the three lowest branches, isotope scattering (by Tamura's formula), relaxations, force constants and T-matrix", "steps": ["The defect's spin and starting structure were taken from a separate search of ours in VASP, among several structures. By that search's energies in r²SCAN, set against HSE06's band edges, this is its stable charge for Fermi levels from 1.41 to 1.88 eV above the valence-band top, in a gap of 2.23 eV.", "It was relaxed in r²SCAN in supercells of 64 and 216 sites, and from r²SCAN's structure in HSE06 and in PBEsol in 64, each at that method's own lattice constants, in a uniform background charge, with its spin held. Since one k-point can distort a defect in the small supercell, r²SCAN relaxed it there with 4 symmetric ones, and the force that one alone then leaves was taken out of the other two methods' relaxations. Its distances and stretching constants are given for the large supercell in r²SCAN, and for the small one in the other two. ", "In each of those, force constants were calculated for the guest and its first neighbours, and for any far-moved or spin-bearing atoms and their neighbours, by moves of ±0.02 Å, with symmetry used for equivalent atoms. In r²SCAN's small supercell that was done for the nearest 17 atoms, out to about the second neighbours, and every method takes the outer ones' part from there. HSE06 and PBEsol take the change from the small supercell to the large one from r²SCAN. Further out, to about 8 Å, the change in the force constants comes from the defect's strain and the pure crystal's third-order constants.", "Each phonon's rate of scattering is the T-matrix's, which holds to all orders for one defect in an endless crystal (after Mingo and others, 2010). It's averaged over the defect's orientations, multiplied by the concentration, and added to the phonon's other rates. A rate that is given for a frequency is a weighted mean over the phonons within about 12% of it, each scaled to it as the fourth power (or within about 20% and as the square, for the pure crystal's). So near a sharp resonance it can be far from the rate at that very frequency. Mass and bonds interfere, so their separate parts don't add up to the whole. A resonance here is a frequency at which one scattering channel's phase shift rises through an odd multiple of π/2, where that channel scatters as strongly as it can. It may be sharp or very broad, and is counted only if the shift goes on by at least 0.1π before it falls back. The shifts are found with the crystal's spectrum smoothed over about 0.2% of its highest frequency, so a resonance that needs a sharper feature of that spectrum, such as a flat band's edge, isn't counted. In 200 tests on coarser grids of frequencies and wavevectors, 96% gave the same result within 3%. In the others the lowest resonance moved by up to 60%, or was found on only one grid.", "The pure crystal was relaxed in each method, at 0 K and with no thermal expansion. HSE06's was relaxed in r²SCAN with the hybrid's change in the forces and stress added, as found in a supercell of 64 atoms.", "Its harmonic force constants come from moving each atom by ±0.02 Å, in r²SCAN in a supercell of 216 atoms. HSE06's and PBEsol's are those, plus the method's own difference from r²SCAN in 64 atoms. Each supercell has one k-point, away from Γ, and a cutoff of 420 eV. The dipoles' long-range part has VASP's Born charges in PBEsol, and the electronic permittivity in r²SCAN from our DFT code. It's multiplied by 1.02 in HSE06 and 0.92 in PBEsol, as fitted to their distant force constants.", "Its third- and fourth-order constants were fitted to the forces in small, randomly shaken supercells, in r²SCAN and in PBEsol. HSE06 has no fit of its own. It takes r²SCAN's, with the third order multiplied by 1.02, the ratio of the two methods' cubic forces in one shaken supercell.", "The conductivity is the lattice's alone, with three-phonon, four-phonon and natural isotope scattering, and is a mean over directions unless one is named. Relaxation times were summed over a mesh of 29,791 wavevectors, except in the three lowest branches, which our own script summed over 6,000 distinct ones that crowd towards Γ. There the three- and four-phonon rates are interpolated, with the three-phonon ones near Γ calculated on meshes two and four times as fine. For longer waves than were calculated, both are taken to fall as the square of the frequency. What the full solution of the Boltzmann equation adds to the relaxation times' result was taken from a mesh of 9,261 wavevectors, and the tunnelling between branches was added."], "known_error": "This method missed our pass mark against measurements at 300 K. For 11 impurities that give few free carriers, r²SCAN's added thermal resistivity is typically off by a factor of 1.6, either way, where the mark was 1.5. The worst three are off by 2.5 to 3, and the conductivity itself typically by 22%. Of 21 pairs of their samples that differ clearly, 15 are in the right order. A twelfth impurity gave no result. It's much worse for dopants that give free carriers. For five in Si, 3C-SiC and GaN, the measured added resistivity is typically four times r²SCAN's, and can be far more, probably because the carriers' own scattering is left out. So these values aren't those of a crystal with that many free carriers. The change in the force constants is cut off beyond the nearest atoms, in every method alike. Against r²SCAN's own forces for a frozen sound wave, on ten dopants, that put the bonds' part of the scattering off by about 10% in the middle of the acoustic band, and by a typical factor of 1.5 (2.7 at worst) at the lowest frequencies tested, either way. Against published calculations of 12 defects, r²SCAN's added resistivity is within 40% for nine. For three shallow dopants it's about two to four times smaller than theirs, which we haven't explained."}, "results": {"r²SCAN": {"mean_conductivity_at_300_K_without_free_carriers_W_per_m_K": {"pure": 477, "1e17 per cm³": 476, "1e18 per cm³": 467, "1e19 per cm³": 399, "1e20 per cm³": 219, "1e21 per cm³": 75.5}, "defects_per_cm3_that_lower_it_by": {"a tenth": 5.4e+18, "half": 7.9e+19}, "with_1e20_defects_per_cm3": {"fall_at_300_K_percent": 54, "added_thermal_resistivity_at_300_K_m_K_per_kW": 2.5, "conductivity_at_300_K_with_part_of_the_scattering_W_per_m_K": {"the change of mass alone": 385, "the change of the bonds alone": 199}, "other_conductivities_W_per_m_K": {"at 200 K": {"pure": 921, "with_defects": 324}, "at 400 K": {"pure": 317, "with_defects": 170}, "at 600 K": {"pure": 190, "with_defects": 120}, "with boundaries that limit free paths to 20 nm, at 300 K": {"pure": 37.9, "with_defects": 29.1}, "with boundaries that limit free paths to 100 nm, at 300 K": {"pure": 115, "with_defects": 62.9}, "with boundaries that limit free paths to 1000 nm, at 300 K": {"pure": 282, "with_defects": 114}}, "below_which_half_of_the_heat_is_carried_by_relaxation_times_at_300_K": {"frequency_THz": {"pure": 5.7}, "free_path_nm": {"pure": 470}}, "mean_scattering_rates_of_phonons_at_300_K_per_ns": {"2 THz": {"by_the_defects": 0.46, "by_their_mass_alone": 0.036, "by_their_bonds_alone": 0.43, "in_the_pure_crystal": 1.9}, "3 THz": {"by_the_defects": 2.4, "by_their_mass_alone": 0.18, "by_their_bonds_alone": 2.5, "in_the_pure_crystal": 9.2}, "4 THz": {"by_the_defects": 8.3, "by_their_mass_alone": 0.58, "by_their_bonds_alone": 11, "in_the_pure_crystal": 8.1}, "6 THz": {"by_the_defects": 51, "by_their_mass_alone": 2.9, "by_their_bonds_alone": 220, "in_the_pure_crystal": 25}, "8 THz": {"by_the_defects": 140, "by_their_mass_alone": 10, "by_their_bonds_alone": 130, "in_the_pure_crystal": 28}, "12 THz": {"by_the_defects": 100, "by_their_mass_alone": 72, "by_their_bonds_alone": 120, "in_the_pure_crystal": 100}}}, "lowest_resonance": {"frequency_THz": 13}, "the_guest's_neighbours": [{"to": "1 C", "distance_Å": 1.97, "stretching_constant_eV_per_Å2": 4.4}, {"to": "1 C", "distance_Å": 2.02, "stretching_constant_eV_per_Å2": 2.7}, {"to": "2 C", "distance_Å": 2.14, "stretching_constant_eV_per_Å2": 2.1}], "Si's_neighbours_in_the_pure_crystal": [{"to": "4 C", "distance_Å": 1.89, "stretching_constant_eV_per_Å2": 10.0}], "principal_stiffnesses_against_moving_that_atom_alone_eV_per_Å2": {"Li": [4.4, 4.8, 7.5], "Si in the pure crystal": [26.3, 26.3, 26.3]}}, "HSE06": {"mean_conductivity_at_300_K_without_free_carriers_W_per_m_K": {"pure": 517, "1e17 per cm³": 516, "1e18 per cm³": 504, "1e19 per cm³": 423, "1e20 per cm³": 222, "1e21 per cm³": 74.2}, "defects_per_cm3_that_lower_it_by": {"a tenth": 4.6e+18, "half": 6.7e+19}, "with_1e20_defects_per_cm3": {"fall_at_300_K_percent": 57, "added_thermal_resistivity_at_300_K_m_K_per_kW": 2.6, "conductivity_at_300_K_with_part_of_the_scattering_W_per_m_K": {"the change of mass alone": 411, "the change of the bonds alone": 202}, "other_conductivities_W_per_m_K": {"at 200 K": {"pure": 986, "with_defects": 322}, "at 400 K": {"pure": 344, "with_defects": 174}, "at 600 K": {"pure": 207, "with_defects": 125}, "with boundaries that limit free paths to 20 nm, at 300 K": {"pure": 39.1, "with_defects": 29.6}, "with boundaries that limit free paths to 100 nm, at 300 K": {"pure": 121, "with_defects": 63.9}, "with boundaries that limit free paths to 1000 nm, at 300 K": {"pure": 305, "with_defects": 115}}, "below_which_half_of_the_heat_is_carried_by_relaxation_times_at_300_K": {"frequency_THz": {"pure": 5.8}, "free_path_nm": {"pure": 510}}, "mean_scattering_rates_of_phonons_at_300_K_per_ns": {"2 THz": {"by_the_defects": 0.51, "by_their_mass_alone": 0.036, "by_their_bonds_alone": 0.48, "in_the_pure_crystal": 1.9}, "3 THz": {"by_the_defects": 2.7, "by_their_mass_alone": 0.18, "by_their_bonds_alone": 2.8, "in_the_pure_crystal": 8.5}, "4 THz": {"by_the_defects": 9.3, "by_their_mass_alone": 0.58, "by_their_bonds_alone": 12, "in_the_pure_crystal": 7.4}, "6 THz": {"by_the_defects": 61, "by_their_mass_alone": 2.9, "by_their_bonds_alone": 230, "in_the_pure_crystal": 22}, "8 THz": {"by_the_defects": 150, "by_their_mass_alone": 11, "by_their_bonds_alone": 130, "in_the_pure_crystal": 28}, "12 THz": {"by_the_defects": 100, "by_their_mass_alone": 72, "by_their_bonds_alone": 120, "in_the_pure_crystal": 91}}}, "lowest_resonance": {"frequency_THz": 12}, "the_guest's_neighbours": [{"to": "1 C", "distance_Å": 1.97, "stretching_constant_eV_per_Å2": 4.6}, {"to": "1 C", "distance_Å": 1.98, "stretching_constant_eV_per_Å2": 3.7}, {"to": "2 C", "distance_Å": 2.13, "stretching_constant_eV_per_Å2": 2.1}], "Si's_neighbours_in_the_pure_crystal": [{"to": "4 C", "distance_Å": 1.88, "stretching_constant_eV_per_Å2": 10.5}], "principal_stiffnesses_against_moving_that_atom_alone_eV_per_Å2": {"Li": [4.4, 4.8, 7.8], "Si in the pure crystal": [27.0, 27.0, 27.0]}}, "PBEsol": {"mean_conductivity_at_300_K_without_free_carriers_W_per_m_K": {"pure": 463, "1e17 per cm³": 462, "1e18 per cm³": 452, "1e19 per cm³": 383, "1e20 per cm³": 202, "1e21 per cm³": 67.9}, "defects_per_cm3_that_lower_it_by": {"a tenth": 5e+18, "half": 7e+19}, "with_1e20_defects_per_cm3": {"fall_at_300_K_percent": 56, "added_thermal_resistivity_at_300_K_m_K_per_kW": 2.8, "conductivity_at_300_K_with_part_of_the_scattering_W_per_m_K": {"the change of mass alone": 370, "the change of the bonds alone": 180}, "other_conductivities_W_per_m_K": {"at 200 K": {"pure": 892, "with_defects": 296}, "at 400 K": {"pure": 306, "with_defects": 157}, "at 600 K": {"pure": 182, "with_defects": 112}, "with boundaries that limit free paths to 20 nm, at 300 K": {"pure": 37.5, "with_defects": 28.5}, "with boundaries that limit free paths to 100 nm, at 300 K": {"pure": 113, "with_defects": 61.1}, "with boundaries that limit free paths to 1000 nm, at 300 K": {"pure": 279, "with_defects": 109}}, "below_which_half_of_the_heat_is_carried_by_relaxation_times_at_300_K": {"frequency_THz": {"pure": 5.5}, "free_path_nm": {"pure": 510}}, "mean_scattering_rates_of_phonons_at_300_K_per_ns": {"2 THz": {"by_the_defects": 0.62, "by_their_mass_alone": 0.041, "by_their_bonds_alone": 0.6, "in_the_pure_crystal": 2.6}, "3 THz": {"by_the_defects": 3.3, "by_their_mass_alone": 0.21, "by_their_bonds_alone": 3.6, "in_the_pure_crystal": 8.7}, "4 THz": {"by_the_defects": 12, "by_their_mass_alone": 0.67, "by_their_bonds_alone": 22, "in_the_pure_crystal": 7.2}, "6 THz": {"by_the_defects": 74, "by_their_mass_alone": 3.5, "by_their_bonds_alone": 160, "in_the_pure_crystal": 25}, "8 THz": {"by_the_defects": 130, "by_their_mass_alone": 14, "by_their_bonds_alone": 130, "in_the_pure_crystal": 32}, "12 THz": {"by_the_defects": 110, "by_their_mass_alone": 84, "by_their_bonds_alone": 130, "in_the_pure_crystal": 100}}}, "lowest_resonance": {"frequency_THz": 12}, "the_guest's_neighbours": [{"to": "1 C", "distance_Å": 1.99, "stretching_constant_eV_per_Å2": 4.0}, {"to": "1 C", "distance_Å": 2.0, "stretching_constant_eV_per_Å2": 3.4}, {"to": "2 C", "distance_Å": 2.12, "stretching_constant_eV_per_Å2": 2.3}], "Si's_neighbours_in_the_pure_crystal": [{"to": "4 C", "distance_Å": 1.89, "stretching_constant_eV_per_Å2": 10.1}], "principal_stiffnesses_against_moving_that_atom_alone_eV_per_Å2": {"Li": [4.2, 4.4, 7.2], "Si in the pure crystal": [25.2, 25.2, 25.2]}}}, "agreement": "At 300 K, 1e20 of these defects per cm³ lower the mean conductivity by 54% in r²SCAN, 57% in HSE06 and 56% in PBEsol. So the methods agree closely on the added resistivity, whose largest value is 1.13 times the smallest. Beside that of the Si that it replaces, the guest's mean stiffness is 79% lower in r²SCAN, 79% lower in HSE06 and 79% lower in PBEsol. In every method the change of the bonds alone scatters more than that of mass. The lowest resonance is at 13 THz in r²SCAN, 12 THz in HSE06 and 12 THz in PBEsol.", "structure": {"host": {"cell_in_Å": {"r²SCAN": {"a": 4.354}, "HSE06": {"a": 4.344}, "PBEsol": {"a": 4.358}}, "sites_in_r²SCAN": [["Si", "4a", 0.0, 0.0, 0.0], ["C", "4c", 0.25, 0.25, 0.25]], "starting_structure": "a measured one from the Crystallography Open Database"}, "the_guest's_place_in_r²SCAN_as_fractions_of_the_cell": [0.984, 0.996, 0.004], "nearby_atoms_in_r²SCAN_in_Å_from_the_guest_with_x_along_a_and_y_in_the_plane_of_a_and_b": [["Li", 0.0, 0.0, 0.0], ["C", -1.09, -1.16, 1.16], ["C", -1.08, 1.2, -1.2], ["C", 1.29, 1.24, 1.19], ["C", 1.29, -1.19, -1.24], ["Si", -2.09, -2.14, 0.01], ["Si", -2.09, -0.01, 2.14], ["Si", -2.09, 0.03, -2.18], ["Si", -2.09, 2.18, -0.03], ["Si", 0.04, -2.16, 2.16], ["Si", 0.05, -2.17, -2.2], ["Si", 0.05, 2.2, 2.17], ["Si", 0.05, 2.2, -2.2], ["Si", 2.24, 0.0, 2.17], ["Si", 2.24, -2.17, 0.0], ["Si", 2.25, 2.21, -0.03], ["Si", 2.25, 0.03, -2.21]]}, "notes": {"on all the methods": ["These values are for this defect alone, spread at random, with no clusters or precipitates. The higher concentrations may be far more than the crystal can dissolve.", "A charged defect comes with free carriers or with other defects that balance its charge, and their own scattering is left out, as is any heat that carriers conduct. For a shallow dopant, the free carriers can scatter more than the dopant does.", "The charge's pull on the ions is included only within the supercell. In 16 tests in r²SCAN, carrying it on to 11 Å by Coulomb's law typically raised the added resistivity by about 10% (from −4 to +21%), so it's probably a little low here, unless other charges screen that pull. The rates at the lowest frequencies typically rose by half, and at most nearly threefold, while some others fell. In 56 more tests it moved the lowest resonance by over 10% in about a tenth, and at most by a factor of two.", "Scattering by the defect's spin, or by its hopping between equivalent distortions, is left out.", "Spin–orbit coupling is left out.", "In r²SCAN, the added resistivity at 1e20 per cm³ changes by 4.9% without the finest mesh of wavevectors, by relaxation times, and by 3.3% if the second neighbours' own force constants come from the strain alone.", "The pure crystal's own force constants and scattering rates were calculated once beforehand, in 93 core-hours, which the runs below leave out.", "VASP prints its BRMIX warning once in a charged cell's first, rough run, since that starts from neutral atoms' density. That one is harmless."], "on PBEsol": ["Its highest filled level lies only 0.32 eV below the lowest empty one of that spin. The force constants are sensitive to that gap, and phonons may also scatter by exciting the electrons, which is left out."]}, "run_times": ["r²SCAN relaxation in VASP, 2 runs (64 to 216 atoms): 601 to 1,131 s each on 32 vCPUs (AMD EPYC, Intel Xeon).", "r²SCAN relaxation in VASP (64 atoms): 65 s on 16 vCPUs (Intel Xeon).", "r²SCAN force constants in VASP, 2 runs (64 atoms): 1,249 to 1,318 s each on 16 vCPUs (AMD EPYC).", "the change in the force constants, and the supercell's stability, 4 runs: 1 to 2 s each on 4 vCPUs (AMD EPYC, Intel Xeon).", "r²SCAN force constants in VASP, 7 runs (216 atoms): 1,196 to 3,489 s each on 32 vCPUs (AMD EPYC, Intel Xeon).", "the T-matrix, and the Boltzmann equation in phono3py, 3 runs: 319 to 443 s each on 16 vCPUs (AMD EPYC, Intel Xeon).", "the scattering's phase shifts, for any resonances, 3 runs: 74 to 92 s each on 16 vCPUs (AMD EPYC).", "HSE06 relaxation in VASP (64 atoms): 501 s on 16 vCPUs (AMD EPYC).", "HSE06 single point, with the orbitals' phases, in VASP (64 atoms): 146 s on 16 vCPUs (Intel Xeon).", "HSE06 force constants in VASP, 3 runs (64 atoms): 595 to 1,852 s each on 16 vCPUs (AMD EPYC, Intel Xeon).", "PBEsol relaxation in VASP (64 atoms): 160 s on 16 vCPUs (AMD EPYC).", "PBEsol force constants in VASP (64 atoms): 1,049 s on 16 vCPUs (AMD EPYC)."]}